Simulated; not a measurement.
{"formula": "Ti4Mo3Cu", "space_group": "Pmmm", "property": "electric field gradients and quadrupole couplings", "method": {"name": "r²SCAN", "program": "dft", "known_error": "In our tests on 74 crystals, 83 quadrupole couplings of various elements lay typically 10% from the measured ones, and within 25% four times in five, though small ones can be far off."}, "notes": ["The gradients are for atoms at rest. Vzz is the tensor's principal value of largest size. A coupling is the size of eQVzz/h, for the isotope's tabulated quadrupole moment Q (Stone, IAEA, INDC(NDS)-0833, 2021). A site's number counts its element's sites in the structure's order."], "structure": {"cell": {"a": 3.172, "b": 4.502, "c": 8.601}, "sites": [["Ti", "1a", 0, 0, 0], ["Ti", "1c", 0, 0, 0.5], ["Ti", "2r", 0, 0.5, 0.2472], ["Mo", "1f", 0.5, 0.5, 0], ["Mo", "2s", 0.5, 0, 0.2567], ["Cu", "1h", 0.5, 0.5, 0.5]], "relaxed_in": "r²SCAN", "starting_structure": "a calculated one from the Alexandria database"}, "values": {"sites": {"Ti1": {"Vzz_1e21_V_per_m2": 0.14, "asymmetry": 0.79, "isotope": "49Ti", "quadrupole_coupling_size_MHz": 0.838, "highest_NQR_line_MHz": 0.168}, "Ti2": {"Vzz_1e21_V_per_m2": 1.94, "asymmetry": 0.12, "isotope": "49Ti", "quadrupole_coupling_size_MHz": 11.6, "highest_NQR_line_MHz": 2.48}, "Ti3": {"Vzz_1e21_V_per_m2": 1.79, "asymmetry": 0.14, "isotope": "49Ti", "quadrupole_coupling_size_MHz": 10.7, "highest_NQR_line_MHz": 2.29}, "Mo1": {"Vzz_1e21_V_per_m2": -1.6, "asymmetry": 0.33, "isotope": "95Mo", "quadrupole_coupling_size_MHz": 0.85, "highest_NQR_line_MHz": 0.25}, "Mo2": {"Vzz_1e21_V_per_m2": 6.31, "asymmetry": 0.8, "isotope": "95Mo", "quadrupole_coupling_size_MHz": 3.36, "highest_NQR_line_MHz": 0.918}, "Cu": {"Vzz_1e21_V_per_m2": 3.13, "asymmetry": 0.59, "Vzz_axis": "along a", "isotope": "63Cu", "quadrupole_coupling_size_MHz": 16.6, "highest_NQR_line_MHz": 8.79}}}, "ground_state": {"method": "r²SCAN", "program": "dft", "energy_above_hull_meV_per_atom": 58, "magnetic_order": "none"}, "notes_on_the_results": {"notes": ["By Löwdin's projections, Cu's d orbitals hold 9.63 electrons, and dxy + dx²−y² − (dxz + dyz)/2 − dz² is −0.03, with z along the axis of Vzz. These counts move charge from anions to cations, so they compare only between sites with like neighbours, and to about 0.03 electron. A positive imbalance makes Vzz more positive, but uneven p orbitals, which aren't counted, often outweigh it.", "At Ti1, Ti2, Ti3, Mo1 and Mo2, a coarser mesh of k-points may change the gradient by up to a quarter, or by 0.04 × 10²¹ V/m² where it is small."]}, "run_times": {"this_property": ["r²SCAN single point with electric field gradients, 2 runs (8 atoms): 16 s (1,400 k-points) and 30 s (3,192 k-points) on 16 vCPUs (AMD EPYC).", "r²SCAN single point (8 atoms, 704 k-points): 33 s on 4 vCPUs (AMD EPYC).", "Together these used 14 vCPU-minutes."]}}